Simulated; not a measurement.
{"formula": "OsSi", "space_group": "P2_13", "property": "phonon spectrum", "method": {"name": "harmonic phonons by finite displacements in r²SCAN", "program": "The DFT code for the forces and phonopy 4.13 for the dynamical matrices, with our own scripts for the force constants, their interpolation and the sums", "known_error": "In our tests of r²SCAN on insulators without moments, the highest optical frequency at Γ, without any longitudinal shift, was typically 1.3% from the measured one (91 crystals) and the entropy at 298 K 1.2% (62), with nine in ten within about 6 and 4%, but one soft polar mode was 30% too low. Those tests had phonopy's usual interpolation, and not this one, which hasn't been tested against measurement. It's least sure for the softest sound waves, which it can make too stiff or too soft, and so for the displacements, above all in layers, chains or molecules."}, "notes": ["The force constants are from frozen waves at 5 distinct wavevectors, on a superlattice that is at least 13 Å across.", "The LO–TO splitting is from Born charges and ε∞ found by perturbation theory with r²SCAN.", "The optical frequencies at Γ are without the shift of the longitudinal modes.", "The sums over the modes are given whether or not the crystal survives to each temperature, and leave out anharmonicity and thermal expansion.", "An instability between the calculated wavevectors could be missed, as could a weak one to a uniform strain.", "The Debye temperature is that of a Debye spectrum with the same mean frequency, and can lie far from the usual one, which rests on the sound waves.", "The values leave out spin–orbit coupling.", "The remaining notes are on the crystal's structure and ground state.", "In an intermetallic compound, boride, carbide or silicide of a transition metal, the gap in r²SCAN can be too wide as well as too narrow.", "With spin–orbit coupling a gap in r²SCAN is usually too narrow, so it needn't be nearer the real one than the gap without."], "structure": {"cell": {"a": 4.758}, "sites": [["Os", "4a", 0.1264, 0.1264, 0.1264], ["Si", "4a", 0.4145, 0.4145, 0.4145]], "relaxed_in": "r²SCAN", "starting_structure": "a measured one from the Crystallography Open Database"}, "values": {"has_imaginary_modes": false, "highest_frequency_cm-1": 518, "optical_frequencies_at_gamma_cm-1": [125, 135, 135, 160, 160, 160, 214, 214, 214, 305, 305, 306, 306, 306, 328, 328, 328, 446, 478, 478, 478], "highest_longitudinal_frequency_at_gamma_cm-1": 506, "frequencies_at_zone_boundary_cm-1": {"M": [79, 79, 101, 101, 156, 156, 171, 171, 173, 173, 194, 194, 285, 285, 299, 299, 325, 325, 365, 365, 457, 457, 518, 518], "X": [96, 96, 105, 105, 144, 144, 149, 149, 184, 184, 197, 197, 289, 289, 300, 300, 341, 341, 345, 345, 454, 454, 507, 507], "R": [116, 116, 116, 116, 124, 124, 124, 124, 208, 208, 208, 208, 282, 282, 282, 282, 349, 349, 349, 349, 492, 492, 492, 492]}, "dispersion_cm-1": {"(ζ, 0, 0)": {"ζ = 0": [0, 0, 0, 125, 135, 135, 160, 160, 161, 214, 214, 214, 305, 305, 306, 306, 323, 328, 328, 365, 446, 478, 478, 506], "ζ = 1/8*": [31, 31, 38, 125, 134, 137, 156, 162, 166, 205, 211, 216, 299, 303, 305, 307, 326, 327, 336, 363, 446, 471, 487, 507], "ζ = 1/4*": [58, 60, 72, 122, 133, 142, 152, 168, 173, 190, 204, 212, 292, 299, 302, 304, 332, 332, 342, 357, 448, 465, 496, 508], "ζ = 3/8*": [81, 85, 96, 117, 130, 148, 149, 166, 178, 182, 197, 205, 288, 294, 300, 303, 337, 338, 346, 349, 450, 459, 502, 508], "ζ = 1/2": [96, 96, 105, 105, 144, 144, 149, 149, 184, 184, 197, 197, 289, 289, 300, 300, 341, 341, 345, 345, 454, 454, 507, 507]}, "(ζ, ζ, 0)": {"ζ = 0": [0, 0, 0, 125, 135, 135, 160, 160, 161, 214, 214, 214, 305, 305, 306, 306, 323, 328, 328, 365, 446, 478, 478, 506], "ζ = 1/8*": [22, 44, 65, 126, 133, 136, 155, 164, 169, 201, 206, 216, 295, 302, 305, 309, 320, 330, 337, 366, 447, 468, 491, 508], "ζ = 1/4*": [43, 78, 109, 117, 133, 141, 155, 172, 179, 184, 191, 209, 286, 294, 303, 304, 319, 332, 350, 367, 450, 462, 503, 512], "ζ = 3/8*": [65, 92, 97, 113, 144, 156, 158, 171, 178, 182, 189, 199, 284, 287, 300, 301, 323, 328, 361, 366, 455, 458, 513, 516], "ζ = 1/2": [79, 79, 101, 101, 156, 156, 171, 171, 173, 173, 194, 194, 285, 285, 299, 299, 325, 325, 365, 365, 457, 457, 518, 518]}, "(ζ, ζ, ζ)": {"ζ = 0": [0, 0, 0, 125, 135, 135, 160, 160, 161, 214, 214, 214, 305, 305, 306, 306, 323, 328, 328, 365, 446, 478, 478, 506], "ζ = 1/8*": [35, 38, 81, 128, 131, 135, 154, 167, 171, 198, 201, 215, 291, 302, 305, 309, 323, 323, 341, 368, 447, 467, 494, 509], "ζ = 1/4": [61, 72, 115, 118, 130, 150, 152, 174, 177, 187, 189, 211, 282, 294, 296, 302, 327, 327, 352, 369, 454, 463, 507, 513], "ζ = 3/8*": [85, 98, 109, 119, 123, 136, 141, 156, 191, 198, 204, 211, 281, 284, 288, 291, 337, 338, 355, 360, 470, 472, 508, 509], "ζ = 1/2": [116, 116, 116, 116, 124, 124, 124, 124, 208, 208, 208, 208, 282, 282, 282, 282, 349, 349, 349, 349, 492, 492, 492, 492]}}, "density_of_states": {"bin_width_cm-1": 40, "percent_of_modes": [0, 4, 11, 13, 17, 5, 0, 17, 12, 4, 0, 8, 8]}, "mean_frequency_cm-1": 259, "mean_frequency_by_element_cm-1": {"Os": 161, "Si": 358}, "debye_temperature_of_the_mean_frequency_K": 497, "widest_gap_cm-1": 77, "branch_groups": [{"branches": 12, "range_cm-1": [0, 216], "kinetic_energy_percent": {"Os": 92}}, {"branches": 4, "range_cm-1": [281, 309], "kinetic_energy_percent": {"Si": 88, "Os": 12}}, {"branches": 4, "range_cm-1": [319, 369], "kinetic_energy_percent": {"Si": 93}}, {"branches": 4, "range_cm-1": [446, 518], "kinetic_energy_percent": {"Si": 95}}], "zero_point_energy_meV_per_atom": 48.2, "vibrational_free_energy_meV_per_atom": {"50 K": 48, "100 K": 46, "200 K": 33, "298 K": 12, "600 K": -94, "1000 K": -292}, "vibrational_entropy_J_per_K_mol_atoms": {"50 K": 1.8, "100 K": 6.8, "200 K": 17.0, "298 K": 25.0, "600 K": 41.0, "1000 K": 53.5}, "isochoric_heat_capacity_J_per_K_mol_atoms": {"50 K": 4.1, "100 K": 10.8, "200 K": 18.4, "298 K": 21.5, "600 K": 24.0, "1000 K": 24.6}, "isochoric_specific_heat_at_298_K_J_per_g_K": 0.197, "mean_on_site_force_constant_N_per_m": {"Os": 347, "Si": 229}, "rms_displacement_along_one_axis_at_298_K_Å": {"Os": 0.054, "Si": 0.065}, "rms_displacement_along_one_axis_at_0_K_Å": {"Os": 0.026, "Si": 0.044}}, "ground_state": {"method": "r²SCAN", "program": "dft", "energy_above_hull_meV_per_atom": 0, "magnetic_order": "none"}, "notes_on_the_results": {"notes": ["For the interpolation, each force constant, apart from the dipoles' part, which is summed by Ewald's method, is shared among its pair's periodic images, with weights that fall as the seventh power of their distance, and the shares are then adjusted to meet Born and Huang's conditions of rotational invariance and zero stress. That leaves the modes at the superlattice's own wavevectors as they were calculated.", "The zone's boundary is listed only where a wave doubles the cell. The softest mode there has 91% of its kinetic energy on Os. Os moves furthest.", "The dispersion's lines are in the reciprocal axes of the conventional cell, and run from Γ up to the wave that doubles the primitive cell. A point with * is interpolated, which is least sure for the lowest branches, and can make a real mode imaginary, or an imaginary one real. At ζ = 0 the longitudinal modes have their shift for that direction."]}, "run_times": {"this_property": ["r²SCAN single point (8 atoms, 432 k-points): 10 s on 4 vCPUs (AMD EPYC).", "r²SCAN single point, 28 runs: from 9 s (8 atoms, 432 k-points) to 48 s (32 atoms, 108 k-points) on 16 vCPUs (AMD EPYC), summing to 11 min.", "r²SCAN DFPT permittivity and Born charges with their ground state (8 atoms, 432 k-points, further k-points of its own for the field's response): 13 s on 16 vCPUs (AMD EPYC).", "phonopy, phonon spectrum and thermal properties from given force constants (8 atoms): 2 s on 4 vCPUs (AMD EPYC).", "phonopy, phonon spectrum and thermal properties from given force constants (8 atoms): 3 s on 1 vCPU (Intel Xeon).", "phonopy, phonon density of states from given force constants (8 atoms): 1 s on 1 vCPU (Intel Xeon).", "phonopy, phonon dispersion from given force constants (8 atoms): 1 s on 1 vCPU (Intel Xeon).", "Together these used 3.0 vCPU-hours."]}}